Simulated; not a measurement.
{"formula": "V3Cr", "space_group": "R-3m", "property": "optical response and colour of a metal", "method": {"name": "r²SCAN", "program": "dft", "known_error": "In our tests on 21 metals, its reflectance near 633 nm missed the measured one by 4 percentage points in the median, but by 19 to 28 in copper, TiN and AuAl₂, and in an earlier test by 38 in VN."}, "notes": ["The spectrum is that of independent particles, without local fields or spin–orbit coupling. The free electrons' damping isn't calculated, but taken as 0.1 eV. The transitions between bands are smeared by 0.1 eV, and their lifetimes, which would smooth peaks and dips, are left out.", "A reflectance is a flat surface's at normal incidence, and the colour is that of its mirror reflection in daylight. They and ε are means over polarisations. The film is free-standing and has that mean ε, and the sunlight is AM1.5G. The sphere is far smaller than the wavelength, and a value for a range is a mean over photon energy. The dip is the lowest clear local minimum from 390 to 750 nm, and its place is only rough.", "These are the figures of the magnetic order that is given, and can change much with that order. The plasma energy and colour can be far off if the moments are false.", "The lowest plasmon is taken as the first energy at which ε₁ rises through zero with an ε₂ under 2, or under 5 if that zero is sharp. The strongest peak of energy loss can lie far higher. Over 8 eV ε₁ often grazes zero, so the plasmon can be many eV wide, and another zero could have counted. Its energy hasn't been tested against measurement.", "The remaining notes are on the crystal's structure and ground state.", "r²SCAN puts the magnetic metals Cr, Fe and Co too low in energy beside many of their compounds, so one that has been made can seem unstable, most of all where that element is among its competing phases.", "r²SCAN can give a metal moments that are too large, or that the real one lacks, and can choose the wrong order."], "caution": "The crystal's structure or ground state is in some doubt; see the notes after the results.", "structure": {"cell": {"a": 4.081, "c": 10.854}, "sites": [["V", "3a", 0, 0, 0], ["V", "6c", 0, 0, 0.2508], ["Cr", "3b", 0, 0, 0.5]], "relaxed_in": "r²SCAN", "starting_structure": "a calculated one from the Alexandria database"}, "values": {"unscreened_plasma_energy_of_free_electrons_eV": 4.42, "least_unscreened_plasma_energy_over_polarisations_eV": 4.11, "polarisation_of_plasmon_and_onset": "along c", "lowest_plasmon_eV": 9.97, "interband_onset_eV": null, "reflectance_percent": {"450 nm": 59, "550 nm": 58, "633 nm": 57, "650 nm": 57}, "permittivity_at_633_nm": {"ε1": 4.9, "ε2": 28}, "dip_in_reflectance": {"wavelength_nm": 390, "reflectance_percent": 55}, "interband_ε2": {"0.5 eV": 77, "0.75 eV": 65, "1 eV": 64, "1.25 eV": 43, "1.5 eV": 26, "2 eV": 28, "3 eV": 22, "5 eV": 9.6}, "colour_CIELAB": {"L*": 80, "a*": 0, "b*": -1, "C*": 1}, "sunlight_absorbed_by_an_opaque_piece_percent": 37, "daylight_through_a_10_nm_film_percent": 15, "width_of_hyperbolic_range_eV": 0.0, "absorption_of_a_small_sphere_in_water_um2_per_um3": {"400 to 700 nm": 9.7, "700 to 1350 nm": 4.1}, "mean_interband_ε2_from_800_to_2500_nm": 54}, "ground_state": {"method": "r²SCAN", "program": "dft", "energy_above_hull_meV_per_atom": 13, "magnetic_order": "antiferromagnetic"}, "notes_on_the_results": {"notes": ["The free electrons' plasma energy is 4.42 eV (4.1 across c and 5.0 along c). The plasmon is given for light polarised along c, where the crystal conducts best. That polarisation's ε₁ first rises through zero at 1.73 eV, but with an ε₂ of 22 that is too damped to count as a plasmon. The lowest zero that is sharp, or has little loss, is the plasmon at 9.97 eV.", "Up to 8 eV, the mean ε₂ of the transitions between bands has a local peak of 5.5 at 7.4 eV. For light polarised along c, the ε₂ of the transitions between bands is already over 1 at 0.3 eV, the lowest energy that is looked at, so no onset is given. A clear window, in which it stays under 1 just above the plasmon, is looked for only where the plasmon lies under 5 eV.", "The absorption of a small sphere of it in water has no strong, clear peak between 0.5 and 5 eV, but rises to 34 μm² per μm³ by 5 eV. The sphere's plasmon needs ε₁ near −3.5 and a small ε₂.", "From 0.57 eV to 0.91 eV, ε₁ is negative for one polarisation and positive for another, and that is the widest of several such stretches. But to count as hyperbolic it has to be larger in size than ε₂ in both, and no such range is 0.05 eV wide. Within that stretch it comes nearest at 0.78 eV, where ε is 5.0 + 78i across c and −18 + 50i along c.", "The remaining notes are on the crystal's structure and ground state.", "The crystal's relaxation began in space group Fm-3m with 4 atoms in the primitive cell, and didn't keep that symmetry.", "Against the structure on which the magnetic orders were first compared, the lowest one's relaxation strains the crystal by up to 6.1%."]}, "run_times": {"this_property": ["r²SCAN single point with independent-particle optics (8 atoms, 2,048 k-points, 129 bands, k·p interpolation between the k-points, spin-polarised): 85 s on 16 vCPUs (AMD EPYC)."]}}